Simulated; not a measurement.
{"formula": "CaCo2O4", "space_group": "I4_1/a", "property": "orbital make-up of the electronic states", "method": {"name": "r²SCAN+U (U = 2.3 eV on Co), with Löwdin's projections of the states", "program": "our DFT code", "known_error": "In our tests on eleven compounds of Cr to Ni, VASP's U, which acts on other orbitals than our DFT code's, gave the d states 1 to 9 points more of the valence edge, in one made the lowest empty state another band's, and moved the d states' centre up by up to 0.4 eV and the anion's p down by up to 0.6 in the five where those were compared, while another choice of orbitals often changes a share by 10 to 60% of itself."}, "notes": ["Our DFT code projects the states on free atoms' orbitals, made orthogonal by Löwdin's method, and our own script averages over energy, so counts and shares are approximate.", "A shell's centre is the mean energy of the middle 80% of its filled states, over all its element's atoms, and its marks are the means around their 10% and 90% points. Its count includes its share of the bonds, so a formally empty shell has one too.", "What a shell has below the lowest energy that is counted, as in the 2s bands of N, O and F, is left out, so its count can be short.", "Energies are from the valence-band top, and states are counted down to −12 eV. A shell may have gaps between its marks, so its centre is a mean and needn't be a level. Weight in a distant band can pull a mark far out, and the centre too.", "The U lowers the filled states of the shell that it acts on and raises the empty ones, so these figures depend on its size.", "The shares of the highest filled and the lowest empty state are means over any states that are degenerate with them. Those within 0.3 eV can differ, since a flatter band nearby can outweigh that state.", "The rest of the states lies in shells that aren't named, such as most elements' outer s, or in no orbital, as between the atoms. Most metals' empty p shells aren't projected on, so their neighbours' counts and shares take in part of that weight.", "The empty d shell of Ca is projected on for the shares, and not for the counts.", "The d shell of Ca is wide enough to take in part of the neighbours' states, so its weight in the filled states can be too high.", "The remaining notes are on the crystal's structure and ground state.", "In our tests on oxides, the gap in r²SCAN with a U missed measured ones by 0.5 eV on average, and was about as often too wide as too narrow.", "r²SCAN+U can choose the wrong magnetic order, or give one to a crystal that really has none."], "caution": "The crystal's structure or ground state is in some doubt; see the notes after the results.", "structure": {"origin_choice": 2, "cell": {"a": 5.696, "c": 9.538}, "sites": [["Ca", "4a", 0, 0.25, 0.125], ["Co", "8d", 0, 0, 0.5], ["O", "16f", 0.1335, 0.0246, 0.3217]], "relaxed_in": "r²SCAN+U (U = 2.3 eV on Co)", "starting_structure": "a calculated one from the Materials Project"}, "values": {"filled_shells": {"Co 3d": {"electrons_per_atom": 7.0, "centre_eV": -3.37, "lower_mark_eV": -5.6, "upper_mark_eV": -0.7}, "O 2p": {"electrons_per_atom": 5.1, "centre_eV": -2.62, "lower_mark_eV": -5.3, "upper_mark_eV": -0.5}}, "shares_within_0.3_eV_of_the_valence_band_top_percent": {"O 2p": 59, "Co 3d": 38, "Ca 3d": 2, "the rest": 2}, "shares_within_0.3_eV_of_the_conduction_band_bottom_percent": {"Co 3d": 53, "O 2p": 39, "Ca 3d": 2, "the rest": 6}, "shares_of_the_highest_filled_state_percent": {"O 2p": 64, "Co 3d": 33, "Ca 3d": 1, "the rest": 2}, "shares_of_the_lowest_empty_state_percent": {"Co 3d": 58, "O 2p": 33, "Ca 3d": 2, "the rest": 7}}, "ground_state": {"method": "r²SCAN+U", "program": "our DFT code", "energy_above_hull_meV_per_atom": 103, "magnetic_order": "antiferromagnetic"}, "notes_on_the_results": {"notes": ["The remaining notes are on the crystal's structure and ground state.", "The crystal lies 103 meV per atom above another structure of this formula, one from the Materials Project in space group Pmmn.", "Another structure of this formula, one from the Materials Project in space group Pnma, lies 64 meV per atom below the crystal.", "The electrons with a U may settle in several states, and this is the lowest that a search found in this cell."]}, "run_times": {"this_property": ["Our DFT code, r²SCAN+U single point with density of states, 2 runs (14 atoms, 6×6×6 k-mesh, 12×12×12 k-mesh for the density of states, spin-polarised): 2.1 min each on 16 vCPUs (Intel Xeon).", "Of these, the runs added for the analysis of the shells (methods run: r²SCAN+U) used 34 vCPU-minutes.", "Of these, the runs added for the analysis of the band edges (methods run: r²SCAN+U) used 34 vCPU-minutes.", "A calculation may also rest on runs that weren't added for it."]}}